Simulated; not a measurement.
{"formula": "Ti6Ga3Al", "space_group": "P2_1/m", "property": "orbital make-up of the electronic states", "method": {"name": "r²SCAN, with Löwdin's projections of the states", "program": "our DFT code", "known_error": "In our tests on 61 crystals, our DFT code and VASP agreed within 0.05 eV on a centre and 1 point on a share nine times in ten, but another choice of orbitals often changes a share by 10 to 60% of itself, and typically moves a centre by 0.1 eV, or by 0.3 for an early metal's d and 0.7 for a metal's p."}, "notes": ["Our DFT code projects the states on free atoms' orbitals, made orthogonal by Löwdin's method, and our own script averages over energy, so counts and shares are approximate.", "A shell's centre is the mean energy of the middle 80% of its filled states, over all its element's atoms, and its marks are the means around their 10% and 90% points. Its count includes its share of the bonds, so a formally empty shell has one too.", "Energies are from the Fermi level, and states are counted down to −17 eV. A shell may have gaps between its marks, so its centre is a mean and needn't be a level. Weight in a distant band can pull a mark far out, and the centre too.", "Densities of states are of both spins, and are converged to about 5%, except beside narrow peaks and in dips. Those at the Fermi level are averaged over about 0.1 eV, so beside a steep edge they take in its tail.", "The rest of the states lies in shells that aren't named, such as most elements' outer s, or in no orbital, as between the atoms. Most metals' empty p shells aren't projected on, so their neighbours' counts and shares take in part of that weight.", "The remaining notes are on the crystal's structure and ground state.", "r²SCAN can give a metal moments that are too large, or that the real one lacks, and can choose the wrong order."], "structure": {"cell": {"a": 7.746, "b": 4.527, "c": 9.606, "beta": 107.55}, "sites": [["Ti", "2e", 0.0396, 0.25, 0.4173], ["Ti", "2e", 0.2474, 0.25, 0.0059], ["Ti", "2e", 0.3536, 0.25, 0.2974], ["Ti", "2e", 0.417, 0.25, 0.6004], ["Ti", "2e", 0.6587, 0.25, 0.2108], ["Ti", "2e", 0.8565, 0.25, 0.8216], ["Ga", "2e", 0.1386, 0.25, 0.7116], ["Ga", "2e", 0.7262, 0.25, 0.5276], ["Ga", "2e", 0.962, 0.25, 0.1207], ["Al", "2e", 0.548, 0.25, 0.8933]], "relaxed_in": "r²SCAN", "starting_structure": "a calculated one from the Alexandria database"}, "values": {"filled_shells": {"Ti 3d": {"electrons_per_atom": 2.9, "centre_eV": -1.43, "lower_mark_eV": -4.1, "upper_mark_eV": -0.3}, "Ga 4s": {"electrons_per_atom": 1.2, "centre_eV": -6.92, "lower_mark_eV": -8.9, "upper_mark_eV": -3.9}, "Ga 4p": {"electrons_per_atom": 2.5, "centre_eV": -2.79, "lower_mark_eV": -6.2, "upper_mark_eV": -0.9}, "Al 3p": {"electrons_per_atom": 2.5, "centre_eV": -2.71, "lower_mark_eV": -5.8, "upper_mark_eV": -1.1}}, "states_at_the_fermi_level_per_eV_per_atom": 0.49, "mean_states_per_eV_per_atom_in_ranges_from_the_fermi_level": {"−1.5 to 0 eV": 0.86, "−0.3 to 0 eV": 0.66, "0 to 0.3 eV": 0.48, "0 to 1.5 eV": 1.03}, "shares_at_the_fermi_level_percent": {"Ti 3d": 87, "Ga 4p": 7, "Al 3p": 1, "the rest": 5}, "states_at_the_fermi_level_per_eV_per_atom_of_its_element": {"Ti 3d": 0.7, "Ga 4s": 0.007, "Ga 4p": 0.12, "Al 3p": 0.052}}, "ground_state": {"method": "r²SCAN", "program": "our DFT code", "energy_above_hull_meV_per_atom": 85, "magnetic_order": "ferrimagnetic"}, "notes_on_the_results": {"notes": ["Within 1.5 eV of the Fermi level the density of states, per eV and atom and averaged over about 0.1 eV, is highest (1.29) at +1.10 eV. Within 1.5 eV of the Fermi level it is lowest (0.44) at +0.10 eV."]}, "run_times": {"this_property": ["Our DFT code, r²SCAN single point with density of states (20 atoms, 160 k-points, 945-point k-mesh for the density of states, spin-polarised): 5.0 min on 16 vCPUs (Intel Xeon)."]}}